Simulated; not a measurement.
{"formula": "AuSc3N2", "space_group": "P6_3/mmc", "property": "plasma frequency and Fermi velocity", "method": {"name": "r²SCAN", "program": "The DFT code and BoltzTraP2 26.3.1", "known_error": "In our tests on 28 metals, its plasma frequencies missed the measured ones by 13% in the median and were mostly too high, most of all in the magnets Fe and FeSn, at 1.7 and 2.6 times the measured."}, "notes": ["BoltzTraP2 interpolated the bands from 4704 irreducible k-points. The sums over the Fermi surface are at 300 K, without spin–orbit coupling. The plasma frequency is Drude's, unscreened. All electrons are taken to have one mean free path λ, which isn't calculated. Correlations that make electrons heavier are left out.", "These are the figures of the magnetic order that is given, and can change much with that order."], "caution": "The crystal's structure or ground state is in some doubt; see the notes after the results.", "values": {"plasma_frequency_eV": 3.23, "rms_fermi_velocity_1e5_m_per_s": 3.72, "resistivity_times_mean_free_path_1e-16_ohm_m2": 19.7, "lowest_plasma_frequency_eV": 2.31, "highest_plasma_frequency_eV": 3.6, "resistivity_times_mean_free_path_along_best_axis_1e-16_ohm_m2": 17.1, "resistivity_times_mean_free_path_along_worst_axis_1e-16_ohm_m2": 28.4, "spin_polarisation_of_current_percent": -8}, "structure": {"cell": {"a": 3.212, "c": 19.154}, "sites": [["Au", "2b", 0, 0, 0.25], ["Sc", "2a", 0, 0, 0], ["Sc", "4f", "1/3", "2/3", 0.1316], ["N", "4f", "1/3", "2/3", 0.5694]], "relaxed_in": "r²SCAN", "starting_structure": "a calculated one from the Open Quantum Materials Database"}, "ground_state": {"method": "r²SCAN", "program": "dft", "energy_above_hull_meV_per_atom": 116, "magnetic_order": "ferromagnetic", "kind_of_order_is_decided_in_this_method": false}, "notes_on_the_results": {"notes": ["The plasma frequency is 3.60 eV in the ab plane and 2.31 along c, with a root mean square of 3.23.", "The resistivity times λ is 17.1 × 10⁻¹⁶ Ω m² in the ab plane and 28.4 along c, with a harmonic mean of 19.7.", "The mean plasma frequency is 2.18 eV for the majority spin and 2.38 eV for the minority spin, which add in squares. In these sums the two spins have 0.17 and 0.24 states per eV and atom, with root-mean-square velocities of 3.89 and 3.59 × 10⁵ m/s. With one relaxation time, the current's spin polarisation is 8%, in favour of the minority spin.", "The remaining notes are on the crystal's structure and ground state.", "The magnetic order is undecided, since a rougher run with opposed spins, which are slight within the atomic spheres, ended near or below parallel spins and wasn't followed up. DFT often gives a metal weak moments that the real one lacks, so this one's may not be real."]}, "run_times": {"this_property": ["r²SCAN single point with band energies, 19 runs (12 atoms, 675 k-points, spin-polarised): from 14 s (bands at 54 k-points) to 62 s (bands at 616 k-points) on 16 vCPUs, summing to 10 min.", "BoltzTraP2, band interpolation and Boltzmann transport, 5 runs (12 atoms): from 6 s (9 bands, 54 irreducible k-points) to 38 s (10 bands, 1,800 irreducible k-points) on 4 vCPUs (AMD EPYC), summing to 69 s.", "BoltzTraP2, band interpolation and Boltzmann transport (12 atoms, 10 bands, 4,704 irreducible k-points): 2.1 min on 32 vCPUs (AMD EPYC).", "Together these used 4.0 vCPU-hours."]}}